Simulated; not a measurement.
{"formula": "Ca2PtAl", "space_group": "R3m", "property": "Bader charges", "method": {"name": "r²SCAN+rVV10, with Bader's analysis of the density", "program": "our DFT code", "known_error": "In our tests on over 100 crystals, our DFT code's and VASP's mean charges of an element differed by 0.01 e in the median, and by about 0.3 e at most, in perchlorates, where our DFT code's match a calculation with all the electrons."}, "notes": ["Sites are numbered by element in the order of the structure's list, and are given only where an element's atoms differ by 0.05 e or more.", "A Bader charge is not an oxidation state: in a salt it's usually smaller, and in an alloy it also counts how the atoms share the space.", "Our own script averages the atoms' charges, and gives any maximum of the density on a bond between two like atoms of a non-metal or metalloid to those atoms.", "Electrons between the atoms, as in an electride, count as an atom's unless the density has a maximum there.", "The values leave out spin–orbit coupling."], "values": {"mean_charges_e": {"Ca": 1.12, "Pt": -3.44, "Al": 1.2}, "charges_of_unlike_sites_e": {"Ca1": 1.08, "Ca2": 1.16}, "mean_basin_volumes_Å3": {"Ca": 24.9, "Pt": 49.6, "Al": 16.4}}, "structure": {"cell": {"a": 4.28, "c": 21.902}, "sites": [["Ca", "3a", 0, 0, 0], ["Ca", "3a", 0, 0, 0.1763], ["Pt", "3a", 0, 0, 0.421], ["Al", "3a", 0, 0, 0.7551]], "relaxed_in": "r²SCAN+rVV10", "starting_structure": "a calculated one from the Alexandria database"}, "ground_state": {"method": "r²SCAN+rVV10", "program": "our DFT code", "energy_above_hull_meV_per_atom": 79, "magnetic_order": "none"}, "run_times": {"this_property": ["Our DFT code, r²SCAN+rVV10 single point with Bader charges (4 atoms, 2,048 k-points): 22 s on 4 vCPUs (Intel Xeon)."]}}